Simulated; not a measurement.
{"formula": "C16H16Ag2F6N2O6S4", "space_group": "P-1", "property": "one free layer's structure and bands, and the energy to peel it off the crystal", "method": {"name": "r²SCAN+rVV10, with HSE06 for the gap that is marked so", "program": "dft", "known_error": "In our tests its exfoliation energies lay within the wide scatter of measurements for three crystals and 35% under the one measurement for a fourth, the gaps of 11 monolayers were on average a fifth narrower than tunnelling spectra give on a substrate (which itself narrows them), and the ionisation energies of three dichalcogenides were within 0.15 eV of the usual values on a substrate, so that with the narrow gaps their affinities came out 0.4 to 0.6 eV too large, while wide-gap BN's ionisation energy was 1.5 eV too small. Those tests were all without HSE06."}, "notes": ["Energies are for each Å² that the layer has in the crystal.", "Here k is in the reciprocal vectors of the layer's cell.", "The layer's values leave out spin–orbit coupling.", "The shortest contact between the crystal's layers is O–H.", "The layer was relaxed with about 14 Å of vacuum between its images, keeping its symmetry, and wasn't tested for distortions or unstable vibrations.", "The space group and the ground state are the bulk crystal's, as are the sizes of the errors in the later notes, though their warnings about the method hold for the layer too.", "The remaining notes are on the crystal's structure and ground state.", "r²SCAN+rVV10 puts Cu's and Ag's filled d levels too high, so such a compound's gap is typically 0.6 to 1.1 eV too narrow, and can close."], "caution": "Some of these results are doubtful; see the notes after them.", "values": {"exfoliation_energy_meV_per_Å2": null, "layer_band_gap_eV": null, "layer_spacing_in_the_crystal_Å": 10.78, "shortest_contact_between_layers_Å": 2.15}, "structure": {"free_layer": {"layer_group_in_its_standard_setting": "p-1", "cell": {"a": 5.418, "b": 9.589, "gamma": 103.68}, "columns": ["element", "x", "y", "height_Å"], "atoms": [["Ag", 0.6168, 0.9344, -0.99], ["Ag", 0.3833, 0.0656, 0.99], ["C", 0.692, 0.1953, -4.704], ["C", 0.5157, 0.2789, -4.601], ["C", 0.0308, 0.6208, -3.73], ["C", 0.7181, 0.1068, -3.646], ["C", 0.3701, 0.2698, -3.453], ["C", 0.4095, 0.1786, -2.433], ["C", 0.2297, 0.3424, -0.552], ["C", 0.4963, 0.4219, -0.161], ["C", 0.5037, 0.5781, 0.161], ["C", 0.7703, 0.6576, 0.552], ["C", 0.5905, 0.8214, 2.433], ["C", 0.6299, 0.7302, 3.453], ["C", 0.2819, 0.8932, 3.646], ["C", 0.9692, 0.3792, 3.73], ["C", 0.4843, 0.7211, 4.601], ["C", 0.308, 0.8047, 4.704], ["O", 0.1365, 0.9005, -3.896], ["O", 0.7642, 0.7783, -2.591], ["O", 0.1892, 0.791, -1.723], ["O", 0.8108, 0.209, 1.723], ["O", 0.2358, 0.2217, 2.591], ["O", 0.8635, 0.0995, 3.896], ["N", 0.5817, 0.1, -2.517], ["N", 0.4183, 0.9, 2.517], ["H", 0.8081, 0.1975, -5.587], ["H", 0.4902, 0.35, -5.402], ["H", 0.8519, 0.039, -3.69], ["H", 0.2276, 0.3313, -3.356], ["H", 0.1559, 0.393, -1.39], ["H", 0.6284, 0.4173, -0.979], ["H", 0.4422, 0.6308, -0.706], ["H", 0.9042, 0.6662, -0.277], ["H", 0.0958, 0.3338, 0.277], ["H", 0.5578, 0.3692, 0.706], ["H", 0.3716, 0.5827, 0.979], ["H", 0.8441, 0.607, 1.39], ["H", 0.7724, 0.6687, 3.356], ["H", 0.1481, 0.961, 3.69], ["H", 0.5098, 0.65, 5.402], ["H", 0.1919, 0.8025, 5.587], ["S", 0.0322, 0.7934, -2.907], ["S", 0.2107, 0.1559, -0.995], ["S", 0.7893, 0.8441, 0.995], ["S", 0.9678, 0.2066, 2.907], ["F", 0.8881, 0.6033, -4.833], ["F", 0.2649, 0.6116, -4.061], ["F", 0.9336, 0.5107, -2.896], ["F", 0.0664, 0.4893, 2.896], ["F", 0.7351, 0.3884, 4.061], ["F", 0.1119, 0.3967, 4.833]], "relaxed_in": "r²SCAN+rVV10"}, "bulk_crystal": {"cell": {"a": 5.611, "b": 9.755, "c": 10.908, "alpha": 93.4, "beta": 96.98, "gamma": 105.44}, "sites": [["Ag", "2i", 0.1016, 0.4287, 0.4133], ["C", "2i", 0.0057, 0.0789, 0.5104], ["C", "2i", 0.0368, 0.2656, 0.9244], ["C", "2i", 0.1167, 0.3442, 0.7263], ["C", "2i", 0.1398, 0.6582, 0.0765], ["C", "2i", 0.1687, 0.2672, 0.8248], ["C", "2i", 0.1754, 0.5819, 0.1767], ["C", "2i", 0.2689, 0.1663, 0.5629], ["C", "2i", 0.4623, 0.0896, 0.1839], ["O", "2i", 0.2115, 0.2551, 0.2669], ["O", "2i", 0.3575, 0.7096, 0.6359], ["O", "2i", 0.4433, 0.6386, 0.8455], ["N", "2i", 0.0517, 0.5813, 0.2748], ["H", "2i", 0.0735, 0.2073, 1.0026], ["H", "2i", 0.052, 0.8816, 0.577], ["H", "2i", 0.1241, 0.9075, 0.4257], ["H", "2i", 0.2449, 0.6549, 0], ["H", "2i", 0.3114, 0.2113, 0.8247], ["H", "2i", 0.3064, 0.5177, 0.1794], ["H", "2i", 0.3408, 0.1263, 0.6468], ["H", "2i", 0.3998, 0.1686, 0.4963], ["S", "2i", 0.294, 0.3545, 0.6004], ["S", "2i", 0.4701, 0.2702, 0.2489], ["F", "2i", 0.3082, 0.9187, 0.8288], ["F", "2i", 0.3206, 0.0552, 0.0727], ["F", "2i", 0.3668, -0.0083, 0.2594]], "relaxed_in": "r²SCAN+rVV10", "starting_structure": "a measured one from the Crystallography Open Database"}}, "ground_state": {"method": "r²SCAN+rVV10", "program": "dft", "energy_above_hull_meV_per_atom": 287, "magnetic_order": "none"}, "notes_on_the_results": {"notes": ["The state of the free layer is in doubt, since its cell was still changing at our limit on its steps. So the relaxed layer's figures are unreliable, and none is given as a value. Its structure is given as its runs left it.", "The layer changes its shape when it's freed, with atoms moving by up to 0.5 Å.", "Where the edges lie is less sure than the gap, since other valleys may come close.", "In HSE06, by the DFT code, at the same positions and without spin–orbit coupling, the layer's gap is 3.80 eV, direct or nearly so. The crystal's gap in HSE06 is 3.92 eV."]}, "run_times": {"this_property": ["r²SCAN+rVV10 single point, 11 runs (52 atoms): from 11 s (12 k-points, cell with vacuum) to 20 s (36 k-points) on 16 vCPUs (AMD EPYC), summing to 3.0 min.", "r²SCAN+rVV10 relaxation in a fixed cell, 14 runs (52 atoms): from 33 s (12 k-points, cell with vacuum, 9 steps) to 75 s (12 k-points, cell with vacuum, 21 steps) on 16 vCPUs (AMD EPYC), summing to 11 min.", "r²SCAN+rVV10 single point with band energies, 2 runs (52 atoms, 15 k-points, cell with vacuum): 27 s (bands at 16 k-points) and 48 s (bands at 48 k-points) on 16 vCPUs (AMD EPYC).", "HSE06 single point with band energies, 2 runs (52 atoms, bands at 1 k-point): 30 s (16 k-points) and 50 s (6 k-points, cell with vacuum) on 32 vCPUs (AMD EPYC).", "Together these used 4.7 vCPU-hours."]}}